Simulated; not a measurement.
{"formula": "GaTaO4", "space_group": "I4_1md", "property": "Seebeck coefficient against doping and temperature", "of": {"carriers": "holes"}, "method": {"name": "Boltzmann equation at a constant relaxation time, on HSE06's bands with spin–orbit coupling, as our own script fitted them to its levels and r²SCAN's", "program": "The DFT code and BoltzTraP2 26.3.1", "known_error": "In our only tests with gaps over 1 eV in r²SCAN, on three oxides and TiCoSb, whose gaps reach 2.2 eV, it fell short of all 14 measured coefficients, typically by a third."}, "notes": ["BoltzTraP2 interpolated the bands from 69 k-points that symmetry leaves distinct, and misses further points near the edges by about 1 meV.", "Each mass is that of one parabolic band with as many holes and the same conductivity or Seebeck coefficient.", "The values without an axis are for grains of all orientations side by side.", "While one sign of carrier conducts, the coefficient depends on how the relaxation time changes with energy, and not on its length. The second set of values has scattering in proportion to the density of states, which in doped crystals missed measurements by more, nearly always falling short, and sometimes had the wrong sign.", "The highest power factor is sought among the dopings of 10¹⁷ to 10²¹ per cm³ that give the coefficient the carriers' own sign, and leave the Fermi level within 0.5 eV of the gap.", "Doping only moves the Fermi level in the static crystal's bands, which is crude at 10²¹ per cm³. Phonon drag and polarons are left out, and whether the crystal can be so doped or so heated isn't calculated.", "The remaining notes are on the crystal's structure and ground state.", "The gap in r²SCAN is typically 20 to 30% too narrow, by our tests."], "caution": "The crystal's structure or ground state is in some doubt; see the notes after the results.", "structure": {"cell": {"a": 6.56, "c": 6.051}, "sites": [["Ga", "4a", 0, 0, 0], ["Ta", "4a", 0, 0, 0.49], ["O", "8b", 0, 0.1956, 0.7513], ["O", "8b", 0, 0.2006, 0.2571]], "relaxed_in": "r²SCAN", "starting_structure": "a calculated one from the Alexandria database"}, "values": {"net_doping_per_cm3": [1e+18, 1e+19, 1e+20, 1e+21], "seebeck_coefficient_microvolt_per_K": {"300 K": [571, 374, 186, 54], "600 K": [660, 462, 268, 102], "900 K": [714, 516, 320, 142]}, "seebeck_coefficient_with_scattering_by_density_of_states_microvolt_per_K": {"300 K": [522, 325, 145, 28], "600 K": [609, 412, 219, 58], "900 K": [658, 460, 264, 86]}, "seebeck_coefficient_by_axis_microvolt_per_K": {"a": {"300 K": [571, 373, 185, 54], "600 K": [660, 462, 267, 102], "900 K": [713, 515, 319, 141]}, "c": {"300 K": [572, 375, 187, 54], "600 K": [662, 464, 269, 102], "900 K": [716, 518, 322, 144]}}, "conductivity_over_relaxation_time_1e18_per_ohm_m_s": {"300 K": [0.015, 0.15, 1.5, 14], "600 K": [0.015, 0.15, 1.4, 13], "900 K": [0.014, 0.14, 1.3, 12]}, "conductivity_over_relaxation_time_by_axis_1e18_per_ohm_m_s": {"a": {"300 K": [0.017, 0.17, 1.6, 15], "600 K": [0.016, 0.16, 1.6, 14], "900 K": [0.015, 0.15, 1.4, 13]}, "c": {"300 K": [0.013, 0.13, 1.3, 12], "600 K": [0.012, 0.12, 1.2, 11], "900 K": [0.011, 0.11, 1.1, 10]}}, "fermi_level_below_the_valence_band_top_eV": {"300 K": [-0.11, -0.05, 0.03, 0.19], "600 K": [-0.27, -0.15, -0.02, 0.17], "900 K": [-0.45, -0.28, -0.09, 0.15]}, "conductivity_mass_in_electron_masses": {"300 K": [1.9, 1.9, 1.9, 2.0], "600 K": [1.9, 1.9, 1.9, 2.1], "900 K": [2.1, 2.1, 2.1, 2.3]}, "seebeck_mass_in_electron_masses": {"300 K": [1.8, 1.8, 1.8, 1.8], "600 K": [1.8, 1.8, 1.8, 1.8], "900 K": [1.8, 1.8, 1.8, 1.9]}, "highest_power_factor_over_relaxation_time_1e10_W_per_m_K2_s": {"300 K": 5.6, "600 K": 15, "900 K": 25}, "doping_at_that_power_factor_per_cm3": {"300 K": 2e+20, "600 K": 5e+20, "900 K": 9e+20}, "seebeck_coefficient_at_that_power_factor_microvolt_per_K": {"300 K": 136, "600 K": 142, "900 K": 147}, "gap_of_these_bands_eV": 4.03}, "ground_state": {"method": "r²SCAN", "program": "dft", "energy_above_hull_meV_per_atom": 40, "magnetic_order": "none"}, "notes_on_the_results": {"notes": ["The bands are r²SCAN's, corrected by a fit to HSE06's own levels at 47 k-points. Near the edges the fit misses a point that is left out of it by about 1 meV, on average.", "The bands have a gap of 4.03 eV, against a gap of 2.92 eV in r²SCAN with spin–orbit coupling.", "Within 0.3 eV of their top, the valence bands have maxima at Γ (one valley).", "The remaining notes are on the crystal's structure and ground state.", "The crystal lies 40 meV per atom above another structure of this formula, one built by analogy with a form of InTaO₄, in space group P2/c."]}, "run_times": {"this_property": ["r²SCAN+SOC single point with band energies, 2 runs (12 atoms, 4×4×4 k-mesh): 15 s (bands at 40 k-points) and 17 s (bands at 50 k-points) on 16 vCPUs (Intel Xeon).", "r²SCAN+SOC single point with band energies, 2 runs (12 atoms, 4×4×4 k-mesh): 18 s (bands at 6 k-points) and 21 s (bands at 3 k-points) on 4 vCPUs (Intel Xeon).", "Gaussian-process model of a hybrid's correction to the bands, 3 runs: 2 to 3 s each on 4 vCPUs (Intel Xeon), summing to 8 s.", "HSE06+SOC single point with band energies, 2 runs (12 atoms, 3×3×3 k-mesh, light settings): 1.8 min (bands at 18 k-points) and 3.6 min (bands at 23 k-points) on 16 vCPUs (Intel Xeon).", "BoltzTraP2, band interpolation and Boltzmann transport (12 atoms, 18 bands, 69 irreducible k-points): 14 s on 4 vCPUs (Intel Xeon).", "BoltzTraP2, band interpolation and search for valleys (12 atoms, 18 bands, 69 irreducible k-points): 3 s on 4 vCPUs (Intel Xeon).", "Together these used 99 vCPU-minutes."]}}